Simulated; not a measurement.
{"formula": "KY3F10", "space_group": "Fm-3m", "property": "point defect", "of": {"defect": "K on Y's site"}, "method": {"name": "r²SCAN supercell at one k-point, searched from several starting structures in PBEsol, corrected for its size, and set against HSE06's band edges", "program": "VASP 6.6.1, with our DFT code for the band edges and the permittivity, and pydefect 0.10.1 for the correction"}, "notes": ["Each charge's spin was chosen at a k-point that splits degenerate levels, and in PBEsol unless another came close there, so a higher one may be the true one. Only the nearest neighbours are listed, so longer bonds may be left out.", "The remaining notes are on the crystal's structure and ground state.", "The gap of a halide in r²SCAN is typically 25 to 35% too narrow, by our tests."], "caution": "Some of these results are doubtful; see the notes after them.", "values": {"stable_charges": null, "transition_levels": null, "formation_energy_with_fermi_level_at_valence_band_top_eV": null, "formation_energy_with_fermi_level_in_mid_gap_eV": null}, "structure": {"cell": {"a": 11.54}, "sites": [["K", "8c", 0.25, 0.25, 0.25], ["Y", "24e", 0.2599, 0, 0], ["F", "32f", 0.3879, 0.3879, 0.3879], ["F", "48h", 0, 0.1659, 0.1659]], "relaxed_in": "r²SCAN", "starting_structure": "a measured one from the Crystallography Open Database"}, "ground_state": {"method": "r²SCAN", "program": "our DFT code", "energy_above_hull_meV_per_atom": 0, "magnetic_order": "none"}, "notes_on_the_results": {"notes": ["Charges from +4 to −2 were calculated, in a supercell of 112 atoms whose images lie 11.5 Å apart. There, at one mean-value k-point, away from Γ, VASP relaxed 28 defect structures with PBEsol, and then, with r²SCAN, the best at each charge that the defect held. A relaxation stops, often at its first step in the second functional, once it is predicted to gain under 4 meV more in the first or 8 meV in the second, and that gain is counted. One that runs out of steps may have up to 50 meV left. The size correction (after Kumagai and Oba) uses a static permittivity of 9.4.", "The band edges are HSE06's, by our DFT code, 9.2 eV apart. Aligned by the mean electrostatic potential, HSE06's valence-band top lies 1.06 eV below r²SCAN's, and its conduction-band bottom 0.46 eV above r²SCAN's, whose gap is 7.64 eV with the supercell's settings. Unless it is said below, a deep level stays put while those edges move, so its depth changes by that edge's shift.", "The defect's levels aren't settled, since at a charge of +1 and 0 a run didn't finish or didn't settle.", "The study goes on without counting those runs of the defect, so none of the numbers below is settled. That leaves no calculated state at a charge of +1 and 0, though one there may be stable. It may lie far lower, so any formation energy below may be far too high, and any charge beyond those that were calculated is a guess. As the Fermi level rises through the gap, the defect's charge goes from +2 to −1, then −2. (+2/−1) isn't settled: at a charge of +1, a state that holds its electron may be missing. The charge of +2 may not be stable at all, since the state at a charge of 0 may lie lower. (−1/−2) lies 3.35 eV above the valence-band top and 5.82 eV below the conduction-band bottom: its hole traps itself on a single F (one with 3 K and 1 Y neighbours). That comes from the closed shell's own orbital, counted from the band edge, which avoids the self-interaction that spreads such a carrier. This level moves with that edge, so HSE06's shift is no part of its depth.", "At a charge of −2, it has 8 F at 2.47 to 2.59 Å, where Y had 8 F at 2.20 to 2.35 Å. At a charge of +2, with four unpaired electrons and 94% of the atoms' spin on eight F, it has 8 F at 2.53 to 2.61 Å, where Y had 8 F at 2.20 to 2.35 Å. At a charge of −1 the defect has the trapped hole. 68% of its orbital is on one F, with 25% on another F nearby. The first F's bond to Y, of 2.08 Å, lengthens by 0.36 Å, and its 3 bonds to K, of 2.47 to 2.89 Å, lengthen by between 0.06 and 0.12 Å. The F moves 0.34 Å relative to those neighbours.", "Formation energy, not settled: −0.85 eV with the Fermi level in mid-gap (1.25 eV at the valence-band top and −10.01 eV at the conduction-band bottom), under the conditions of growth that favour the defect most, with chemical potentials, counted from the elements at 0 K, of −5.21 eV for K and −14.70 eV for Y, in equilibrium with F₂ gas at 1000 K and 1 bar and solid KY₂F₇ from the Materials Project. Under the conditions that favour it least, it costs 9.89 eV more. Where the energy is below zero, the defect would form until it had moved the Fermi level.", "At a charge of −1 the defect can capture an electron from the conduction-band bottom, which frees 5.82 eV. Its luminescence isn't settled, since its levels aren't, so these numbers are only for information. The atoms then move, by 4.4 amu^½ Å in mass-weighted distance, and give 2.49 eV to phonons, so the emission peaks at 3.33 eV. Of that relaxation, 0.52 eV is the correction for the cell's size, mostly for the ions' polarisation beyond it. The motion and its forces are only those within the cell. By the forces that set off that motion, the phonons' mean energy is 52 meV, and so the Huang–Rhys factor is 48. That makes the band 0.85 eV wide at half its height in the cold, and 0.97 eV at 300 K. The two states' parabolas cross 1.1 eV up, which is the classical barrier to capture without light. Any error in HSE06's gap passes into these energies.", "At a charge of 0 at least one starting structure didn't settle, or rearranged the whole cell, and is left out.", "These further numbers aren't settled. By r²SCAN's own states, at +4, +3, +2, −1 and −2, without the trapped one, (+2/−1) lies 1.69 eV above the valence-band top."], "on_the_method": {"known_error": "This sort of defect wasn't checked systematically, but donors' levels deeper than 0.1 eV were 0.4 eV from measured ones on average, and anion vacancies' 0.6 eV; formation energies were 0.5 eV off for Schottky and Frenkel pairs, nearly all in halides, and a like calculation of neutral oxygen vacancies was 0.8 eV off."}}, "run_times": {"this_property": ["Our DFT code, r²SCAN single point (28 atoms, 3×3×3 k-mesh): 7 s on 4 vCPUs (AMD EPYC).", "Our DFT code, HSE06 single point (28 atoms, 16 k-points): 31 s on 16 vCPUs (AMD EPYC).", "Our DFT code, r²SCAN single point with band energies (28 atoms, 4×4×4 k-mesh, bands at 4 k-points): 10 s on 4 vCPUs (AMD EPYC).", "Our DFT code, r²SCAN DFPT Γ-point phonons, permittivity and Born charges with their ground state (28 atoms, 3×3×3 k-mesh, further k-points of its own for the field's response): 38 s on 16 vCPUs (AMD EPYC).", "pydefect, finite-size charge corrections, 35 runs: 2 to 4 s each on 4 vCPUs, summing to 1.7 min.", "Its runs, timed or not, include those on the perfect crystal, and any on an element, but not those behind its hull of competing phases."]}}